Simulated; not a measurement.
{"formula": "ZrGe2O6", "space_group": "P-31m", "property": "refractive index and optical absorption", "method": {"name": "r²SCAN by independent particles, moved to HSE06's gap, without excitons, local fields, phonons or spin–orbit coupling", "program": "dft", "known_error": "In our tests on 54 crystals with direct gaps over 1.2 eV, it missed the refractive index measured below the gap by 3% on average, while Abbe numbers were about a quarter too high, and absorption near the edge was often only half the measured."}, "notes": ["Coordinates of k are in the reciprocal axes of the conventional cell.", "The remaining notes are on the crystal's structure and ground state.", "The gap in r²SCAN is typically 20 to 30% too narrow, by our tests."], "structure": {"cell": {"a": 4.871, "c": 4.579}, "sites": [["Zr", "1a", 0, 0, 0], ["Ge", "2d", "1/3", "2/3", 0.5], ["O", "6k", 0.3528, 0, 0.2736]], "relaxed_in": "r²SCAN", "starting_structure": "a calculated one, made by putting other elements into a structure from the Materials Project or the Crystallography Open Database and relaxing it with the learned potential PET-OMat"}, "values": {"refractive_index_at_long_wavelengths": 1.97, "electronic_permittivity": 3.9, "refractive_index_at_589_nm": 2.01, "refractive_index_at_589_nm_by_polarisation": {"across c": 2.0, "along c": 2.01}, "birefringence_at_long_wavelengths": 0.001, "birefringence_at_589_nm": 0.003, "abbe_number": 44, "onset_of_direct_absorption_at_1_per_μm_eV": 5.5, "onset_above_band_gap_eV": 0.17, "onset_of_direct_absorption_at_10_per_μm_eV": 6.0, "direct_absorption_at_589_nm_per_μm": 0, "efficiency_of_an_ideal_solar_cell_0.5_μm_thick_by_direct_absorption_percent": 0.0}, "ground_state": {"method": "r²SCAN", "program": "dft", "energy_above_hull_meV_per_atom": 35, "magnetic_order": "none"}, "notes_on_the_results": {"notes": ["Every transition is moved up by 1.19 eV, which makes the least direct gap 5.50 eV, as in HSE06. The band gap in HSE06 is 5.33 eV, and without phonons nothing is absorbed between the two.", "The transition across r²SCAN's least direct gap, at a point near k = (0.46, 0, 0), is weak: its Kane energy 2|p|²/m is 0.23 eV, as a mean over polarisations (0.09 across c and 0.51 along c). The first transition at that point whose mean Kane energy is 1 eV or more lies 1.91 eV higher.", "The polarisations' onsets lie close together: their spread, from where one reaches 1 per μm to where all do, is 0.01 eV.", "Up to 13 eV, the mean ε₂, smoothed, has peaks of 4.6 at 7.1 eV, 3.5 at 8.7 eV and 4.9 at 11.1 eV.", "The onsets share the error of HSE06's gap. In our tests on crystals other than halides to which it gave 4 to 6 eV, HSE06 missed 14 measured band gaps by 0.4 eV on average, nearly always too narrow, and 28 edges of absorption by as much, either way."]}, "run_times": {"this_property": ["HSE06 single point with band energies (9 atoms, 4×4×4 k-mesh, bands at 5 k-points): 9 s on 16 vCPUs (AMD EPYC).", "r²SCAN single point with independent-particle optics, 2 runs (9 atoms, 6×6×6 k-mesh): 7 s (1 k-point for the optics, 20 empty bands) and 3.6 min (29 empty bands) on 4 vCPUs (AMD EPYC).", "Together these used 17 vCPU-minutes."]}}